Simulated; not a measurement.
{"formula": "MgZnSeS", "space_group": "P3m1", "property": "electric field gradients and quadrupole couplings", "method": {"name": "r²SCAN", "program": "dft", "known_error": "In our tests on 74 crystals, 83 quadrupole couplings of various elements lay typically 10% from the measured ones, and within 25% four times in five, though small ones can be far off."}, "notes": ["The gradients are for atoms at rest. Vzz is the tensor's principal value of largest size. A coupling is the size of eQVzz/h, for the isotope's tabulated quadrupole moment Q (Stone, IAEA, INDC(NDS)-0833, 2021).", "The remaining notes are on the crystal's structure and ground state.", "The gap in r²SCAN is typically 20 to 30% too narrow, by our tests."], "values": {"sites": {"Mg": {"Vzz_1e21_V_per_m2": -0.24, "asymmetry": 0.0, "isotope": "25Mg", "quadrupole_coupling_size_MHz": 1.15, "highest_NQR_line_MHz": 0.344}, "Zn": {"Vzz_1e21_V_per_m2": -0.147, "asymmetry": 0.0, "Vzz_axis": "along c (towards a neighbouring Se)", "isotope": "67Zn", "quadrupole_coupling_size_MHz": 0.432, "highest_NQR_line_MHz": 0.13}, "Se": {"Vzz_1e21_V_per_m2": 12.1, "asymmetry": 0.0}, "S": {"Vzz_1e21_V_per_m2": -5.24, "asymmetry": 0.0, "isotope": "33S", "quadrupole_coupling_size_MHz": 8.79, "highest_NQR_line_MHz": 4.4}}}, "structure": {"cell": {"a": 3.995, "c": 6.586}, "sites": [["Mg", "1a", 0, 0, 0], ["Zn", "1b", "1/3", "2/3", 0.4793], ["Se", "1b", "1/3", "2/3", 0.8512], ["S", "1a", 0, 0, 0.3727]], "relaxed_in": "r²SCAN", "starting_structure": "a calculated one from the Open Quantum Materials Database"}, "ground_state": {"method": "r²SCAN", "program": "dft", "energy_above_hull_meV_per_atom": 86, "magnetic_order": "none"}, "run_times": {"this_property": ["r²SCAN single point with electric field gradients (4 atoms, 450 k-points): 8 s on 4 vCPUs (AMD EPYC)."]}}